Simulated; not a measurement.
{"material": "amorphous Y₀.₉Ga₀.₁O₁.₅ on monolayer MoS₂", "family": "amorphous insulators on monolayer channels", "design": {"channel": "MoS2", "host": "Y", "guest": "Ga", "share": 0.1, "nitrogen": 0}, "what": "one periodic stack of partly crystallised Y₀.₉Ga₀.₁O₁.₅ and monolayer MoS₂, with two interfaces", "formula": "Ga4Mo12Y40H8O70S24", "method": "A stack is periodic, with one perfect trigonal prismatic sheet of 12 formula units between the two faces of a film of the insulator. The film was melted and quenched alone by the learned potential PET-MAD, with every mass set to 25 u, and four hydrogens on each face, which extra anions balance (two H₂O in an oxide). Restraints kept it within 21 Å, the anions apart, and each hydrogen on an anion near its face. That potential, with D3's dispersion, laid the sheet on the film and set the stack's height. Then r²SCAN+rVV10 relaxed its atoms for up to about eight steps at Γ, and r²SCAN at one other k-point lined up the sheet and the film's middle by the potentials at their atoms. The insulator's edges are medians over 6 cells of the glass alone, which PET-MAD quenched and r²SCAN relaxed. They are from PBE0 with 1/ε∞ of exact exchange, in one snapshot of PET-MAD's zero-point and 300 K vibrations. The sheet is cut from the 2H crystal, as r²SCAN+rVV10 relaxes that. Its edges are the free sheet's in HSE06, each moved as spin–orbit coupling moves r²SCAN's. The code is our DFT code, but for the crystal, the spin–orbit shifts and the glass's ε∞, which are VASP's.", "check_against_measurements": {"summary": "This method failed its check, against 20 barriers for holes by photoemission on MoS₂ and WS₂ of one or more layers. A change of insulator was 1.31 eV off (root mean square), where 0.5 was allowed and predicting no change gives 1.28. The values were 1.0 eV off, and the worst, one each of TiO₂ and ZnO, 2.5 eV. Three changes of channel on silica were 0.95 eV off, against 0.57. Six conduction edges by internal photoemission were from 0.4 eV too low to 1.4 eV too high. These figures are from before hydrogen was tethered to the anions in the melt. The channel's gap, which the barrier for electrons subtracts, is unchecked, as are the density, the permittivity and the bonds.", "properties": {}}, "caveats": ["The barriers rest on the dipoles of the film's faces, which the potential and the assumed amount of hydrogen set, and the standard errors leave that out. The potential feels no long-range field, and nothing keeps a film unpolarised. So a stack's barriers are for the film's middle, between faces whose own can differ by 2 eV. An insulator that is grown on a sheet may meet it quite differently, and its screening of the sheet's gap isn't included.", "A stack has a gap if r²SCAN gives it over 0.3 eV at its one k-point. The others are averaged in, and the mean is unsound if they are the majority.", "By our own rule, a cell is partly crystallised if its cations' strongest Bragg peak is over half a perfect crystal's. Glassy ones have 0.15 to 0.4 of it, and some lie between.", "The hybrid's gaps of these glasses can miss those of real films by about 2 eV either way. Silica's is 9.9 eV against a measured 8.9 (Afanas'ev and Stesmans, 2000).", "The quick quench leaves defects in some films, such as molecules of water, or silicon with under four anions."], "this_stack": {"electron_barrier_ev": 2.549, "hole_barrier_ev": 1.038, "r2scan_gap_at_one_k_point_ev": 1.595}, "mean_of_all_stacks": {"electron_barrier_ev": 3.301, "hole_barrier_ev": 0.289, "percent_with_a_gap": 100.0}, "partly_crystallised": true, "strongest_bragg_peak_of_the_cations": 0.624, "closest_pair_across_without_hydrogen": {"atoms": "S–O", "angstrom": 2.64}, "hydrogens_on_no_anion": 0, "oxygens_with_two_or_more_hydrogens": 0, "quench_ps": 14.7, "structure_from_learned_potential": {"lattice_angstrom": [[11.0, 0.0, 0.0], [-5.5, 9.526, 0.0], [0.0, 0.0, 25.02]], "sites_fractional": [["Mo", 0.1663, 0.6513, 0.0679], ["S", 0.8344, 0.3212, 0.0057], ["S", 0.834, 0.3168, 0.1304], ["Mo", 0.3339, 0.9851, 0.0665], ["S", 0.996, 0.6493, 0.0083], ["S", 0.0009, 0.653, 0.131], ["Mo", 0.1663, 0.1532, 0.0668], ["S", 0.8346, 0.8195, 0.0059], ["S", 0.8331, 0.8212, 0.1305], ["Mo", 0.3331, 0.4868, 0.0664], ["S", 0.9995, 0.1527, 0.0051], ["S", 0.0003, 0.1531, 0.1294], ["Mo", 0.5017, 0.8199, 0.0671], ["S", 0.1652, 0.4862, 0.0048], ["S", 0.167, 0.485, 0.1292], ["Mo", 0.5009, 0.3194, 0.0668], ["S", 0.1657, 0.9855, 0.0056], ["S", 0.1698, 0.9891, 0.1286], ["Mo", 0.6675, 0.6531, 0.0679], ["S", 0.3338, 0.3191, 0.0044], ["S", 0.3329, 0.3212, 0.128], ["Mo", 0.8332, 0.9862, 0.0674], ["S", 0.502, 0.6536, 0.0046], ["S", 0.4992, 0.6524, 0.129], ["Mo", 0.6697, 0.1524, 0.0667], ["S", 0.3335, 0.8179, 0.0054], ["S", 0.3341, 0.8191, 0.1294], ["Mo", 0.8318, 0.4838, 0.0694], ["S", 0.5015, 0.1525, 0.0046], ["S", 0.5031, 0.1511, 0.1269], ["Mo", 0.9997, 0.8196, 0.0684], ["S", 0.669, 0.4867, 0.0062], ["S", 0.6641, 0.485, 0.1307], ["Mo", 0.9997, 0.3193, 0.0673], ["S", 0.6682, 0.9862, 0.0047], ["S", 0.667, 0.9859, 0.1294], ["O", 0.5526, 0.3883, 0.3886], ["Y", 0.6268, 0.6292, 0.3359], ["O", 0.8014, 0.1655, 0.5783], ["Y", 0.3638, 0.6625, 0.2696], ["O", 0.3336, 0.7168, 0.6069], ["O", 0.1061, 0.4797, 0.5521], ["O", 0.3594, 0.8276, 0.7177], ["O", 0.59, 0.4429, 0.2818], ["O", 0.9365, 0.3751, 0.4557], ["O", 0.1481, 0.6772, 0.4366], ["O", 0.0679, 0.1661, 0.5137], ["Y", 0.8575, 0.0095, 0.538], ["Y", 0.8942, 0.7188, 0.5531], ["O", 0.0382, 0.0884, 0.7382], ["O", 0.419, 0.9111, 0.488], ["O", 0.1551, 0.8514, 0.3501], ["Y", 0.5712, 0.0531, 0.548], ["O", 0.2963, 0.5043, 0.7174], ["Y", 0.2413, 0.7043, 0.5219], ["O", 0.4042, 0.3455, 0.4885], ["O", 0.3797, 0.1859, 0.2282], ["Y", 0.6706, 0.3243, 0.338], ["O", 0.4945, 0.0893, 0.3476], ["O", 0.8667, 0.7689, 0.3251], ["O", 0.7256, 0.061, 0.8047], ["Y", 0.1252, 0.9595, 0.7789], ["Y", 0.18, 0.3092, 0.768], ["O", 0.2295, 0.1752, 0.8283], ["O", 0.5387, 0.4975, 0.7977], ["O", 0.1709, 0.3423, 0.4181], ["Y", 0.2238, 0.8189, 0.6455], ["O", 0.0841, 0.6036, 0.6797], ["Y", 0.4932, 0.9455, 0.7861], ["O", 0.3807, 0.5092, 0.3334], ["O", 0.9546, 0.0366, 0.3682], ["Y", 0.1641, 0.0286, 0.5246], ["O", 0.3346, 0.9949, 0.8248], ["Ga", 0.9591, 0.5423, 0.4307], ["O", 0.4731, 0.0073, 0.6264], ["O", 0.969, 0.9373, 0.5952], ["Y", 0.8651, 0.3824, 0.5374], ["O", 0.14, 0.8202, 0.56], ["O", 0.3561, 0.6131, 0.4755], ["O", 0.3655, 0.4733, 0.5836], ["O", 0.9432, 0.8783, 0.4888], ["Y", 0.5303, 0.8413, 0.6656], ["O", 0.2977, 0.1573, 0.5991], ["O", 0.3648, 0.274, 0.7322], ["O", 0.204, 0.9779, 0.6938], ["O", 0.5748, 0.7836, 0.7609], ["O", 0.3275, 0.5019, 0.2192], ["Y", 0.805, 0.9458, 0.7605], ["O", 0.2229, 0.0356, 0.4402], ["Y", 0.6349, 0.5058, 0.4613], ["Y", 0.924, 0.191, 0.4154], ["Y", 0.2265, 0.3898, 0.5074], ["Y", 0.948, 0.2952, 0.2748], ["O", 0.8193, 0.235, 0.3481], ["Y", 0.475, 0.2673, 0.8074], ["Y", 0.0, 0.6665, 0.3043], ["O", 0.5498, 0.1583, 0.7541], ["O", 0.8104, 0.2939, 0.6915], ["O", 0.8427, 0.4347, 0.2622], ["Y", 0.8309, 0.494, 0.6736], ["O", 0.7551, 0.0041, 0.6795], ["Y", 0.527, 0.513, 0.7082], ["Y", 0.1064, 0.0915, 0.6528], ["Y", 0.4429, 0.1565, 0.6801], ["O", 0.4132, 0.8889, 0.2629], ["O", 0.576, 0.6771, 0.6481], ["O", 0.2759, 0.4506, 0.8432], ["O", 0.3453, 0.7436, 0.8327], ["O", 0.086, 0.2143, 0.2668], ["O", 0.1486, 0.8035, 0.9151], ["Y", 0.7979, 0.2737, 0.7808], ["O", 0.7487, 0.0331, 0.4667], ["O", 0.049, 0.2596, 0.6474], ["O", 0.0762, 0.8729, 0.2474], ["O", 0.1397, 0.5627, 0.3125], ["Y", 0.1798, 0.6133, 0.7586], ["Y", 0.7858, 0.6166, 0.8114], ["O", 0.7604, 0.6, 0.7261], ["Y", 0.3174, 0.3341, 0.2659], ["Y", 0.5626, 0.8108, 0.4556], ["O", 0.6748, 0.6872, 0.876], ["O", 0.8563, 0.5657, 0.4851], ["O", 0.9068, 0.8479, 0.8014], ["Y", 0.3337, 0.9207, 0.4068], ["O", 0.8609, 0.5303, 0.3705], ["O", 0.8001, 0.0722, 0.2625], ["O", 0.6467, 0.5899, 0.5454], ["Ga", 0.8547, 0.1821, 0.6514], ["Y", 0.1977, 0.4912, 0.6348], ["O", 0.7134, 0.3871, 0.8231], ["O", 0.5965, 0.7752, 0.2908], ["O", 0.2746, 0.165, 0.3262], ["Y", 0.3063, 0.0087, 0.2841], ["Y", 0.4914, 0.3508, 0.5712], ["O", 0.4449, 0.8037, 0.3818], ["Y", 0.2569, 0.5626, 0.3892], ["Y", 0.9376, 0.9883, 0.2822], ["Ga", 0.533, 0.6526, 0.5767], ["O", 0.0847, 0.7287, 0.7995], ["Y", 0.9907, 0.8811, 0.4015], ["Y", 0.3174, 0.2557, 0.4023], ["O", 0.6565, 0.6899, 0.422], ["O", 0.6104, 0.8378, 0.5503], ["O", 0.5818, 0.3778, 0.6534], ["Ga", 0.227, 0.8131, 0.8516], ["Y", 0.4837, 0.6433, 0.8327], ["O", 0.8768, 0.5386, 0.5933], ["O", 0.623, 0.2697, 0.5331], ["O", 0.0309, 0.39, 0.7805], ["Y", 0.6023, 0.9711, 0.3101], ["H", 0.6243, 0.4609, 0.2456], ["H", 0.8063, 0.4339, 0.2271], ["H", 0.4299, 0.1956, 0.1956], ["H", 0.0781, 0.8699, 0.2089], ["H", 0.0815, 0.7077, 0.9238], ["H", 0.2035, 0.4561, 0.8626], ["H", 0.2042, 0.1758, 0.865], ["H", 0.7333, 0.7604, 0.9006]]}, "structure_after_r2scan": {"lattice_angstrom": [[11.0, 0.0, 0.0], [-5.5, 9.526, 0.0], [0.0, 0.0, 25.02]], "sites_fractional": [["Mo", 0.1974, 0.6088, 0.072], ["S", 0.8633, 0.2763, 0.0099], ["S", 0.865, 0.2757, 0.1354], ["Mo", 0.365, 0.9426, 0.0714], ["S", 0.028, 0.6067, 0.0112], ["S", 0.0314, 0.6107, 0.1348], ["Mo", 0.1973, 0.1106, 0.0716], ["S", 0.8652, 0.7769, 0.0085], ["S", 0.8628, 0.7757, 0.1337], ["Mo", 0.3643, 0.4446, 0.0708], ["S", 0.0305, 0.1098, 0.0091], ["S", 0.0299, 0.1087, 0.1342], ["Mo", 0.5307, 0.7754, 0.0716], ["S", 0.1962, 0.4431, 0.0088], ["S", 0.1983, 0.4427, 0.134], ["Mo", 0.5299, 0.2759, 0.0717], ["S", 0.1982, 0.9446, 0.0094], ["S", 0.2, 0.9446, 0.133], ["Mo", 0.6971, 0.6099, 0.0704], ["S", 0.3641, 0.2764, 0.0088], ["S", 0.3628, 0.279, 0.1336], ["Mo", 0.8636, 0.9425, 0.0714], ["S", 0.5307, 0.6104, 0.0081], ["S", 0.531, 0.6092, 0.1335], ["Mo", 0.6974, 0.1094, 0.0723], ["S", 0.3634, 0.7751, 0.0091], ["S", 0.3643, 0.7749, 0.1344], ["Mo", 0.8631, 0.4416, 0.073], ["S", 0.5313, 0.1096, 0.0093], ["S", 0.5304, 0.1089, 0.1342], ["Mo", 0.0312, 0.777, 0.0715], ["S", 0.6976, 0.4415, 0.0095], ["S", 0.6954, 0.4436, 0.1343], ["Mo", 0.0306, 0.2764, 0.0717], ["S", 0.6971, 0.9434, 0.0093], ["S", 0.6973, 0.9418, 0.1344], ["O", 0.5246, 0.3869, 0.3831], ["Y", 0.6361, 0.6644, 0.3367], ["O", 0.7859, 0.1742, 0.5764], ["Y", 0.3699, 0.691, 0.2709], ["O", 0.317, 0.7254, 0.605], ["O", 0.0887, 0.4883, 0.5508], ["O", 0.3404, 0.835, 0.7158], ["O", 0.6125, 0.4985, 0.2797], ["O", 0.9179, 0.3823, 0.4545], ["O", 0.1291, 0.6837, 0.4349], ["O", 0.0509, 0.1753, 0.5101], ["Y", 0.8426, 0.0176, 0.5363], ["Y", 0.8749, 0.7257, 0.55], ["O", 0.0204, 0.0951, 0.737], ["O", 0.4068, 0.9175, 0.4879], ["O", 0.1594, 0.867, 0.3479], ["Y", 0.5554, 0.0607, 0.5476], ["O", 0.281, 0.5149, 0.716], ["Y", 0.2237, 0.713, 0.5203], ["O", 0.3814, 0.3461, 0.4853], ["O", 0.4664, 0.2337, 0.2482], ["Y", 0.652, 0.3367, 0.3312], ["O", 0.487, 0.0985, 0.3479], ["O", 0.8747, 0.7994, 0.3284], ["O", 0.7067, 0.0694, 0.8022], ["Y", 0.108, 0.9668, 0.7781], ["Y", 0.162, 0.3171, 0.7649], ["O", 0.2134, 0.184, 0.8259], ["O", 0.5211, 0.5049, 0.795], ["O", 0.1586, 0.3598, 0.4161], ["Y", 0.2067, 0.828, 0.6434], ["O", 0.0669, 0.6111, 0.677], ["Y", 0.4736, 0.9533, 0.7844], ["O", 0.3796, 0.5312, 0.3314], ["O", 0.9905, 0.0759, 0.3747], ["Y", 0.1501, 0.0393, 0.5244], ["O", 0.3122, 0.9964, 0.8257], ["Ga", 0.9401, 0.5485, 0.4286], ["O", 0.4547, 0.0146, 0.6252], ["O", 0.9535, 0.9466, 0.5935], ["Y", 0.8478, 0.3912, 0.536], ["O", 0.1233, 0.8292, 0.558], ["O", 0.3406, 0.6226, 0.475], ["O", 0.3488, 0.4812, 0.5817], ["O", 0.9314, 0.8887, 0.4879], ["Y", 0.5123, 0.8476, 0.6643], ["O", 0.2806, 0.1661, 0.5983], ["O", 0.3465, 0.2826, 0.7298], ["O", 0.1867, 0.9855, 0.6928], ["O", 0.5579, 0.7931, 0.7577], ["O", 0.3648, 0.5426, 0.2179], ["Y", 0.7879, 0.9543, 0.7587], ["O", 0.2136, 0.0438, 0.4396], ["Y", 0.6113, 0.502, 0.4575], ["Y", 0.9112, 0.2021, 0.4159], ["Y", 0.2105, 0.3997, 0.5054], ["Y", 0.9587, 0.3295, 0.2789], ["O", 0.8023, 0.2443, 0.3467], ["Y", 0.4582, 0.2779, 0.8054], ["Y", 0.9933, 0.6856, 0.3047], ["O", 0.5284, 0.1652, 0.7531], ["O", 0.7908, 0.302, 0.689], ["O", 0.8426, 0.4504, 0.2588], ["Y", 0.813, 0.5034, 0.6717], ["O", 0.7375, 0.013, 0.6778], ["Y", 0.5087, 0.5201, 0.7053], ["Y", 0.0888, 0.0986, 0.6519], ["Y", 0.425, 0.1646, 0.678], ["O", 0.4275, 0.9148, 0.2587], ["O", 0.5586, 0.6844, 0.6458], ["O", 0.2572, 0.4564, 0.8405], ["O", 0.3267, 0.7478, 0.8282], ["O", 0.1156, 0.2755, 0.2624], ["O", 0.1416, 0.7685, 0.9179], ["Y", 0.7798, 0.2817, 0.7785], ["O", 0.7361, 0.0381, 0.4637], ["O", 0.0328, 0.2684, 0.6471], ["O", 0.0837, 0.8973, 0.2479], ["O", 0.1304, 0.5753, 0.3101], ["Y", 0.162, 0.6216, 0.756], ["Y", 0.767, 0.6261, 0.809], ["O", 0.7432, 0.6109, 0.7238], ["Y", 0.3456, 0.3741, 0.2673], ["Y", 0.5481, 0.8168, 0.4558], ["O", 0.6577, 0.7022, 0.8723], ["O", 0.8361, 0.571, 0.4828], ["O", 0.8901, 0.858, 0.8011], ["Y", 0.333, 0.9365, 0.4064], ["O", 0.8446, 0.541, 0.3676], ["O", 0.8331, 0.0971, 0.2684], ["O", 0.6263, 0.5931, 0.5419], ["Ga", 0.838, 0.1908, 0.6497], ["Y", 0.1812, 0.5004, 0.6327], ["O", 0.6969, 0.397, 0.8199], ["O", 0.5948, 0.8027, 0.294], ["O", 0.2483, 0.169, 0.3174], ["Y", 0.3166, 0.0236, 0.2839], ["Y", 0.4741, 0.3587, 0.5691], ["O", 0.4298, 0.8092, 0.3816], ["Y", 0.2485, 0.5793, 0.3879], ["Y", 0.0013, 0.0502, 0.2881], ["Ga", 0.5173, 0.6599, 0.5744], ["O", 0.0642, 0.7348, 0.7992], ["Y", 0.9917, 0.894, 0.4038], ["Y", 0.2852, 0.2539, 0.399], ["O", 0.6409, 0.6945, 0.4233], ["O", 0.5973, 0.8461, 0.5489], ["O", 0.5642, 0.386, 0.6515], ["Ga", 0.2073, 0.8136, 0.8509], ["Y", 0.4645, 0.6506, 0.8281], ["O", 0.8578, 0.5467, 0.5915], ["O", 0.6045, 0.2762, 0.5314], ["O", 0.0128, 0.3974, 0.7777], ["Y", 0.623, 0.0053, 0.307], ["H", 0.651, 0.518, 0.2442], ["H", 0.8073, 0.4501, 0.2235], ["H", 0.5149, 0.2468, 0.2148], ["H", 0.0784, 0.8892, 0.2095], ["H", 0.07, 0.6711, 0.9163], ["H", 0.1844, 0.4646, 0.8586], ["H", 0.1896, 0.1902, 0.8624], ["H", 0.7255, 0.7875, 0.8896]]}, "definitions": "The barrier for holes is the channel's valence edge less the insulator's, and that for electrons is the insulator's conduction edge less the channel's. By our own rule, the glass's valence edge passes over one filled level for every 20 anions, which in oxides usually puts it 0.2 to 0.7 eV under the highest, and with nitrogen can put it further. Its conduction edge passes over up to as many empty levels that are spread over fewer than ten atoms.", "run_times": ["r²SCAN and HSE06 on the channel in our DFT code, 2 runs (3 to 12 atoms): 8 to 30 s each on 16 vCPUs (AMD EPYC, Intel Xeon).", "melt, quench and vibrations of the glass with PET-MAD, 6 runs (100 atoms): 735 to 2,559 s each on 4 vCPUs (AMD EPYC, Intel Xeon).", "r²SCAN relaxation of the glass in our DFT code, 6 runs (100 atoms): 115 to 402 s each on 16 vCPUs (AMD EPYC, Intel Xeon).", "levels of the glass in our DFT code, once with HSE06 and twice with dielectric-dependent PBE0, 6 runs (100 atoms): 218 to 368 s each on 16 vCPUs (AMD EPYC).", "melt and quench of the film with PET-MAD, 16 runs (122 atoms): 1,410 to 2,651 s each on 4 vCPUs (AMD EPYC).", "relaxation of the sheet on the film with PET-MAD and D3, 16 runs (158 atoms): 392 to 1,080 s each on 4 vCPUs (AMD EPYC).", "r²SCAN+rVV10 relaxation of the stack in our DFT code, 16 runs (158 atoms): 68 to 136 s each on 16 vCPUs (AMD EPYC, Intel Xeon)."]}